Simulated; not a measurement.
{"formula": "TlLa2FeO6", "space_group": "P2_1/c", "property": "orbital make-up of the electronic states", "method": {"name": "r²SCAN+U (U = 2.5 eV on Fe), with Löwdin's projections of the states", "program": "our DFT code", "known_error": "In our tests on eleven compounds of Cr to Ni, VASP's U, which acts on other orbitals than our DFT code's, gave the d states 1 to 9 points more of the valence edge, in one made the lowest empty state another band's, and moved the d states' centre up by up to 0.4 eV and the anion's p down by up to 0.6 in the five where those were compared, while another choice of orbitals often changes a share by 10 to 60% of itself."}, "notes": ["Our DFT code projects the states on free atoms' orbitals, made orthogonal by Löwdin's method, and our own script averages over energy, so counts and shares are approximate.", "A shell's centre is the mean energy of the middle 80% of its filled states, over all its element's atoms, and its marks are the means around their 10% and 90% points. Its count includes its share of the bonds, so a formally empty shell has one too.", "What a shell has below the lowest energy that is counted, as in the 2s bands of N, O and F, is left out, so its count can be short.", "Energies are from the valence-band top, and states are counted down to −12 eV, or −17 for Tl 6s. A shell may have gaps between its marks, so its centre is a mean and needn't be a level. Weight in a distant band can pull a mark far out, and the centre too.", "The U lowers the filled states of the shell that it acts on and raises the empty ones, so these figures depend on its size.", "The shares of the highest filled and the lowest empty state are means over any states that are degenerate with them. Those within 0.3 eV can differ, since a flatter band nearby can outweigh that state.", "The rest of the states lies in shells that aren't named, such as most elements' outer s, or in no orbital, as between the atoms. Most metals' empty p shells aren't projected on, so their neighbours' counts and shares take in part of that weight.", "The d shell of La is wide enough to take in part of the neighbours' states, so its weight in the filled states can be too high.", "The f shell of La is empty in the free atom, so its count is mixed in from other states, and its weight in the filled states depends much on the projection.", "These states are calculated without spin–orbit coupling, which would split Tl 6p.", "The remaining notes are on the crystal's structure and ground state.", "In our tests on oxides, the gap in r²SCAN with a U missed measured ones by 0.5 eV on average, and was about as often too wide as too narrow.", "r²SCAN+U can choose the wrong magnetic order, or give one to a crystal that really has none."], "values": {"filled_shells": {"La 5d": {"electrons_per_atom": 1.2, "centre_eV": -3.03, "lower_mark_eV": -5.5, "upper_mark_eV": -1.6}, "La 4f": {"electrons_per_atom": 0.2, "centre_eV": -2.18, "lower_mark_eV": -4.2, "upper_mark_eV": -1.1}, "Fe 3d": {"electrons_per_atom": 5.6, "centre_eV": -5.88, "lower_mark_eV": -6.9, "upper_mark_eV": -2.1}, "Tl 6s": {"electrons_per_atom": 0.7, "centre_eV": -6.2, "lower_mark_eV": -7.2, "upper_mark_eV": -3.2}, "Tl 6p": {"electrons_per_atom": 0.7, "centre_eV": -3.47, "lower_mark_eV": -5.0, "upper_mark_eV": -1.8}, "O 2p": {"electrons_per_atom": 4.9, "centre_eV": -2.45, "lower_mark_eV": -4.9, "upper_mark_eV": -1.1}}, "shares_within_0.3_eV_of_the_valence_band_top_percent": {"O 2p": 77, "Fe 3d": 14, "La 5d": 2, "La 4f": 1, "the rest": 6}, "shares_within_0.3_eV_of_the_conduction_band_bottom_percent": {"Fe 3d": 53, "Tl 6s": 21, "O 2p": 18, "La 5d": 1, "La 4f": 1, "the rest": 6}, "shares_of_the_highest_filled_state_percent": {"O 2p": 78, "Fe 3d": 14, "La 5d": 1, "La 4f": 1, "the rest": 5}, "shares_of_the_lowest_empty_state_percent": {"Fe 3d": 51, "Tl 6s": 24, "O 2p": 17, "La 5d": 2, "La 4f": 1, "the rest": 6}}, "structure": {"cell": {"a": 5.682, "b": 5.918, "c": 9.973, "beta": 124.97}, "sites": [["La", "4e", 0.2661, 0.0558, 0.7508], ["Fe", "2a", 0, 0, 0], ["Tl", "2d", 0.5, 0, 0.5], ["O", "4e", 0.1253, 0.0426, 0.2346], ["O", "4e", 0.2442, 0.7127, 0.0616], ["O", "4e", 0.3424, 0.185, 0.0538]], "relaxed_in": "r²SCAN+U (U = 2.5 eV on Fe)", "starting_structure": "a guess, made by putting other elements into a known structure and scaling its cell"}, "ground_state": {"method": "r²SCAN+U", "program": "our DFT code", "energy_above_hull_meV_per_atom": 50, "magnetic_order": "antiferromagnetic"}, "run_times": {"this_property": ["Our DFT code, r²SCAN+U single point with density of states (40 atoms, 3×3×3 k-mesh, 7×7×7 k-mesh for the density of states, spin-polarised): 6.5 min on 16 vCPUs (Intel Xeon)."]}}